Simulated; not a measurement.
{"formula": "ZnS", "space_group": "P6_3mc", "property": "core-level shift in X-ray photoemission", "of": {"line": "Zn 2p", "reference": "zinc, in space group 194"}, "method": {"name": "r²SCAN without spin–orbit coupling, with a core electron taken out of one atom in a supercell of 72 atoms, and the valence electrons relaxed (ΔSCF). Our own script subtracts the reference crystal's result", "program": "VASP 6.6.1, with our DFT code and pydefect 0.10.1 for a charged supercell's images", "known_error": "In our tests on 31 lines of mostly covalent crystals with a gap and no oxygen or halogen, it missed the measured shifts by 0.3 eV on average, usually too high, and by about 0.9 in diamond, AlN and ZnS, while in ionic oxides most shifts were about 1 eV too high."}, "notes": ["The hole leaves the supercell charged. The screening part includes a correction of +0.34 eV for its periodic images, with the electrons' permittivity of 5.4 that our DFT code gives in r²SCAN.", "Counted from the valence band's top, as the known error's measurements of such crystals are too, a shift tells as much of that top as of the atom's charge. Counted from the Fermi level, as most spectra are, the line would lie higher by up to that top's real distance from the conduction band. The top is r²SCAN's, whose error differs between kinds of state, so a small shift between two crystals with unlike tops may be the functional's.", "A positive shift is a higher binding energy than the reference's. The initial-state part is from the level's depth in the ground state, and the screening part is positive where the hole is screened less well than in the reference. Satellites, vibrations and surfaces are left out.", "The level's depth is from the crystal's own cell, and the screening part from two runs of the supercell with the same settings, with the hole and without. There the hole's atom is a species of its own, and the others may have softer PAW files.", "The reference was calculated at its measured structure.", "The remaining notes are on the crystal's structure and ground state.", "The gap in r²SCAN is typically 20 to 30% too narrow, by our tests."], "values": {"binding_energy_from_the_valence_band_top_eV": 1020.98, "binding_energy_shift_eV": -0.82, "initial_state_part_eV": -2.08, "screening_part_eV": 1.26, "counted_from": "the valence band's top", "reference_counted_from": "the Fermi level"}, "structure": {"cell": {"a": 3.806, "c": 6.245}, "sites": [["Zn", "2b", "1/3", "2/3", 0], ["S", "2b", "1/3", "2/3", 0.3743]], "relaxed_in": "r²SCAN", "starting_structure": "a measured one from the Crystallography Open Database"}, "ground_state": {"method": "r²SCAN", "program": "our DFT code", "energy_above_hull_meV_per_atom": 0, "magnetic_order": "none"}, "run_times": {"this_property": ["Our DFT code, r²SCAN DFPT permittivity and Born charges with their ground state (4 atoms, 320 k-points, further k-points of its own for the field's response): 13 s on 4 vCPUs (AMD EPYC).", "pydefect, image-charge correction: 2 s on 4 vCPUs (AMD EPYC).", "Its runs, timed or not, include those on its reference."]}}